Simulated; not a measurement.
{"formula": "Pd6Pt2Ge", "space_group": "P-1", "property": "electric field gradients and quadrupole couplings", "method": {"name": "r²SCAN", "program": "our DFT code", "known_error": "These runs use's own PAW data, which differ from the ground state's."}, "notes": ["The gradients are for atoms at rest. Vzz is the tensor's principal value of largest size. A coupling is the size of eQVzz/h, for the isotope's tabulated quadrupole moment Q (Stone, IAEA, INDC(NDS)-0833, 2021). A site's number counts its element's sites in the structure's order.", "Spin–orbit coupling is left out, which can move the gradients at and beside Pt. In our tests it moved some heavy elements' by next to nothing, and Bi's in Bi₂Se₃ by over half.", "We haven't compared a gradient at Pt with measurement, so the known error doesn't cover it."], "caution": "Some of these results are doubtful; see the notes after them.", "values": {"sites": {"Pd1": {"Vzz_1e21_V_per_m2": 1.68, "asymmetry": 0.59, "isotope": "105Pd", "quadrupole_coupling_size_MHz": 26.8, "highest_NQR_line_MHz": 7.59}, "Pd2": {"Vzz_1e21_V_per_m2": 1.9, "asymmetry": 0.97, "isotope": "105Pd", "quadrupole_coupling_size_MHz": 30.2, "highest_NQR_line_MHz": 8.04}, "Pd3": {"Vzz_1e21_V_per_m2": 2.88, "asymmetry": 0.2, "isotope": "105Pd", "quadrupole_coupling_size_MHz": 46.0, "highest_NQR_line_MHz": 13.7}, "Pt": {"Vzz_1e21_V_per_m2": -4.65, "asymmetry": 0.57, "Vzz_axis": "at 89° to its shortest bond (to Ge)"}, "Ge": {"Vzz_1e21_V_per_m2": 4.67, "asymmetry": 0.21, "isotope": "73Ge", "quadrupole_coupling_size_MHz": 22.1, "highest_NQR_line_MHz": 3.67}}}, "structure": {"cell": {"a": 4.732, "b": 4.81, "c": 6.348, "alpha": 81.19, "beta": 73.09, "gamma": 77.77}, "sites": [["Pd", "2i", 0.1083, 0.2208, 0.5534], ["Pd", "2i", 0.329, 0.6679, 0.6704], ["Pd", "2i", 0.4589, 0.896, 0.2166], ["Pt", "2i", 0.2182, 0.4635, 0.1105], ["Ge", "1a", 0, 0, 0]], "relaxed_in": "r²SCAN", "starting_structure": "a calculated one from the Alexandria database"}, "ground_state": {"method": "r²SCAN", "program": "our DFT code", "energy_above_hull_meV_per_atom": 69, "magnetic_order": "none"}, "notes_on_the_results": {"notes": ["By Löwdin's projections in our DFT code, Pt's d orbitals hold 9.00 electrons, and dxy + dx²−y² − (dxz + dyz)/2 − dz² is +0.01, with z along the axis of Vzz. These counts move charge from anions to cations, so they compare only between sites with like neighbours, and to about 0.03 electron. A positive imbalance makes Vzz more positive, but uneven p orbitals, which aren't counted, often outweigh it.", "The gradient at Pd1, Pd2, Pd3 and Pt is what is left of large parts that cancel. In our repeats of gradients over 0.3 × 10²¹ V/m² that passed our other checks, our DFT code's and VASP's sizes differed by over a quarter at 3 of 36 sites of Pd.", "At Pd1, Pd2, Pd3 and Ge, a coarser mesh of k-points may change the gradient by up to a quarter, or by 0.04 × 10²¹ V/m² where it is small.", "Where the asymmetry is near 1, Vzz's sign and axis say little."]}, "run_times": {"this_property": ["Our DFT code, r²SCAN single point with electric field gradients (9 atoms, 3,230 k-points): 3.2 min on 16 vCPUs (Intel Xeon).", "Our DFT code, r²SCAN single point with electric field gradients on a coarser k-mesh as a check (9 atoms, 1,540 k-points): 78 s on 16 vCPUs (Intel Xeon).", "Our DFT code, r²SCAN single point (9 atoms, 720 k-points): 48 s on 16 vCPUs (Intel Xeon).", "Together these used 84 vCPU-minutes."]}}